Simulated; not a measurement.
{"formula": "GeN2", "space_group": "Pa-3", "property": "point defect", "of": {"defect": "Si on N's site"}, "method": {"name": "DD-RSH-CAM supercell at one k-point, with the atoms held where r²SCAN left them after a search in PBEsol, and corrected for its size", "program": "VASP 6.6.1, with our DFT code for the band gap and the permittivities, and pydefect 0.10.1 for the correction", "known_error": "Four deep acceptors' levels were 0.4 to 1.2 eV deeper than measured."}, "notes": ["Each charge's spin was chosen at a k-point that splits degenerate levels, and in PBEsol unless another came close there, so a higher one may be the true one. Only the nearest neighbours are listed, so longer bonds may be left out.", "The remaining notes are on the crystal's structure and ground state.", "The gap in r²SCAN is typically 20 to 30% too narrow, by our tests."], "caution": "Some of these results are doubtful; see the notes after them.", "structure": {"cell": {"a": 4.678}, "sites": [["Ge", "4a", 0, 0, 0], ["N", "8c", 0.4103, 0.4103, 0.4103]], "relaxed_in": "r²SCAN", "starting_structure": "a calculated one from the Open Quantum Materials Database"}, "values": {"host_band_gap_eV": 4.09, "stable_charges": [3, 2, 1, 0, -1], "transition_levels": [{"charges": "+3/+2", "above_valence_band_eV": 0.0, "below_conduction_band_eV": 4.09}, {"charges": "+2/+1", "above_valence_band_eV": 0.23, "below_conduction_band_eV": 3.87}, {"charges": "+1/0", "above_valence_band_eV": 0.82, "below_conduction_band_eV": 3.28}, {"charges": "0/-1", "above_valence_band_eV": 1.08, "below_conduction_band_eV": 3.02}]}, "ground_state": {"method": "r²SCAN", "program": "our DFT code", "energy_above_hull_meV_per_atom": 325, "magnetic_order": "none"}, "notes_on_the_results": {"notes": ["Charges from +3 to −1 were calculated, in a supercell of 108 atoms whose images lie 10.5 Å apart. There, at one mean-value k-point, away from Γ, VASP relaxed 14 defect structures with PBEsol, and then, with r²SCAN, the best at each charge that the defect held. A relaxation stops, often at its first step in the second functional, once it is predicted to gain under 4 meV more in the first or 8 meV in the second, and that gain is counted. One that runs out of steps may have up to 50 meV left. The size correction (after Kumagai and Oba) uses a static permittivity of 14.8.", "VASP then ran DD-RSH-CAM on six of the defect's structures and on the perfect cell, with the atoms held. Those are the states that were stable in r²SCAN or might become so, and the hybrid hasn't tested any other charge. The valence-band top is the perfect cell's highest level, moved by r²SCAN's step from its k-point to the true top, and the gap of 4.1 eV is DD-RSH-CAM's by our DFT code. DD-RSH-CAM's share of exact exchange falls from 100% at short range to 15% at long range, which is the inverse of the crystal's electronic permittivity, and is half way between at 0.3 Å.", "As the Fermi level rises through the gap, the defect's charge goes from +3 to +2, then +1, then 0, then −1. (+3/+2) lies 0.00 eV above the valence-band top and 4.09 eV below the conduction-band bottom. (+2/+1) lies 0.23 eV above the valence-band top and 3.87 eV below the conduction-band bottom. (+1/0) lies 0.82 eV above the valence-band top and 3.28 eV below the conduction-band bottom. (0/−1) lies 1.08 eV above the valence-band top and 3.02 eV below the conduction-band bottom.", "Counting from the valence-band top, the study from r²SCAN's energies, in HSE06's gap of 3.9 eV, has (+3/+2) at 0.08 eV; (+2/+1) at 0.32 eV; (+1/0) at 0.79 eV; (0/−1) at 1.09 eV. That puts (+3/+2) 3.78 eV, (+2/+1) 3.54 eV, (+1/0) 3.07 eV and (0/−1) 2.77 eV below HSE06's conduction-band bottom.", "At a charge of −1, it has 1 N at 1.68 Å, where N had 1 N at 1.45 Å. At a charge of 0, with one unpaired electron and 51% of the atoms' spin on one Si, one Ge and three N, it has 1 N at 1.67 Å, where N had 1 N at 1.45 Å. At a charge of +1, with two unpaired electrons, it has 1 N at 1.64 Å, where N had 1 N at 1.45 Å. At a charge of +2, with one unpaired electron, it has 1 N at 1.62 Å, where N had 1 N at 1.45 Å. At a charge of +3, it has 1 N at 1.61 Å, where N had 1 N at 1.45 Å.", "At a charge of +3, DD-RSH-CAM leaves a force of 0.8 eV/Å, net of any in the perfect cell, on an atom, so that state might gain up to some tenths of an eV by relaxing.", "That near the valence-band top, and at so high a charge, (+3/+2) and (+2/+1) may not lie in the gap at all, given the error of the correction for the cell's size.", "The charge +2 is stable by only 0.12 eV, which is within this method's error, so it may not be stable at all."]}, "run_times": {"this_property": ["Our DFT code, r²SCAN DFPT permittivity and Born charges with their ground state (12 atoms, 5×5×5 k-mesh, further k-points of its own for the field's response): 14 s on 4 vCPUs (Intel Xeon Platinum 8259CL).", "Our DFT code, RPA@r²SCAN dielectric matrix at one q-point with its ground state (12 atoms, 4 k-points, 919 empty bands, 150 eV screening cutoff): 4 s on 16 vCPUs (AMD EPYC).", "Our DFT code, DD-RSH-CAM single point (12 atoms, 5×5×5 k-mesh): 13 s on 16 vCPUs (AMD EPYC).", "Our DFT code, DD-RSH-CAM's screened stand-in single point with band energies, 2 runs (12 atoms, 5×5×5 k-mesh): 30 s (bands at 2 k-points) and 33 s (bands at 1 k-point) on 16 vCPUs.", "Our DFT code, r²SCAN single point (12 atoms, 5×5×5 k-mesh): 8 s on 4 vCPUs (Intel Xeon).", "Our DFT code, HSE06 single point with band energies, 2 runs (12 atoms, 5×5×5 k-mesh): 10 s (bands at 1 k-point) and 20 s (bands at 2 k-points) on 16 vCPUs (Intel Xeon).", "Our DFT code, r²SCAN single point with band energies (12 atoms, 250 k-points, bands at 4 k-points): 6 s on 4 vCPUs (Intel Xeon 6975P-C).", "Our DFT code, r²SCAN DFPT Γ-point phonons, permittivity and Born charges with their ground state (12 atoms, 5×5×5 k-mesh, further k-points of its own for the field's response): 16 s on 16 vCPUs (AMD EPYC).", "pydefect, finite-size charge corrections, 34 runs: 2 to 6 s each on 4 vCPUs, summing to 95 s.", "Its runs, timed or not, include those on the perfect crystal, and the semilocal search for the defect's structures."]}}